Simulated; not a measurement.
{"formula": "RuBiAsO", "space_group": "P4/nmm", "property": "relaxed structure and formation energy", "method": {"name": "r²SCAN", "program": "dft", "known_error": "On compounds other than oxides and halides in our tests, it missed measured formation enthalpies by 0.06 eV per atom and volumes by 1.6% on average. Its competing phases and elements may have used any of our builds. Put on one zero, their energies agreed within 0.13 meV per atom in nine of ten, but about one magnetic run in fifty ended in another state."}, "notes": ["A learned potential took the relaxation's first steps, and DFT finished it. No distortion of lower symmetry was looked for, except any that an order of spins or orbitals brings, so the crystal may be unstable against one.", "The values with spin–orbit coupling rest on a further run, with no atom moved. All the others leave it out. In our tests on four compounds of Pb, formation energies lay 0.12 eV per atom below measured enthalpies on average without the coupling, and 0.03 below with it.", "The hull is built from a list of measured and predicted phases of these elements, in the same method. Most of those were relaxed by a learned potential and then loosely by DFT, which in a few left the potential's cell as it was.", "In our tests the cohesive energies of 22 transition metals missed by 0.4 eV per atom on average, and a compound carries its elements' errors in proportion.", "Without spin–orbit coupling, which lowers free atoms of Tl, Pb, Bi and Po, the cohesive energy is too high.", "The states at the Fermi level are averaged over about 0.1 eV.", "Our list of phases has no other structure of this formula, so none was compared."], "values": {"formation_energy_eV_per_atom": -0.579, "energy_above_hull_meV_per_atom": 125, "cohesive_energy_eV_per_atom": 4.15, "band_gap_eV": 0.0, "states_at_fermi_level_per_eV_per_atom": 0.31, "unenhanced_sommerfeld_coefficient_mJ_per_K2_per_mol_of_atoms": 0.74, "density_g_per_cm3": 9.47, "volume_Å3_per_atom": 17.58, "magnetic_order": "none", "formation_energy_with_spin_orbit_eV_per_atom": -0.477, "band_gap_with_spin_orbit_eV": 0.0, "states_at_fermi_level_with_spin_orbit_per_eV_per_atom": 0.31, "dimensions_of_bonding": 3, "is_polar": false, "nearest_neighbours_Å": {"Bi–O": 2.36, "Ru–As": 2.41}, "neighbours": {"Ru": "4 As at 2.41 Å and 4 Ru at 2.88 Å [RuAs₄ tetrahedron, angles 107 to 115°]", "Bi": "4 O at 2.36 Å and 4 As at 3.38 Å", "As": "4 Ru at 2.41 Å and 4 Bi at 3.38 Å", "O": "4 Bi at 2.36 Å"}, "shortest_distances_of_other_pairs_Å": {"Ru–Bi": 3.67, "Bi–Bi": 3.73}, "lowest_mixture_of_other_formulas": [{"formula": "Bi2O3", "space_group": "P2_1/c", "share_of_atoms": 0.417, "formation_energy_eV_per_atom": -1.284, "structure_is_from": "the Materials Project"}, {"formula": "RuAs2", "space_group": "Pnnm", "share_of_atoms": 0.375, "formation_energy_eV_per_atom": -0.451, "structure_is_from": "the Materials Project"}, {"formula": "Ru", "share_of_atoms": 0.125}, {"formula": "Bi", "share_of_atoms": 0.083}], "energy_above_that_mixture_meV_per_atom": 125}, "structure": {"origin_choice": 2, "cell": {"a": 4.078, "c": 8.46}, "sites": [["Ru", "2a", 0.75, 0.25, 0], ["Bi", "2c", 0.25, 0.25, 0.3602], ["As", "2c", 0.25, 0.25, 0.8478], ["O", "2b", 0.75, 0.25, 0.5]], "relaxed_in": "r²SCAN", "before_relaxation": {"source": "a calculated one from the Open Quantum Materials Database", "space_group": "P4/nmm", "origin_choice": 2, "cell": {"a": 4.107, "c": 8.456}, "sites": [["Ru", "2a", 0.75, 0.25, 0], ["Bi", "2c", 0.25, 0.25, 0.358], ["As", "2c", 0.25, 0.25, 0.8454], ["O", "2b", 0.75, 0.25, 0.5]]}}, "notes_on_the_results": {"notes": ["Through its 4 As, Ru shares edges with 4 Ru and 4 Bi, and corners with 4 Ru (Ru–As–Ru 115°) and 8 Bi. Through its 4 As and 4 O, Bi shares faces with 4 Bi, edges with 4 Ru and 4 Bi, and corners with 8 Ru and 4 Bi.", "The strongest bonds, judged by their lengths, form layers, but the longer bonds between those, of which the shortest is Bi–As at 3.38 Å, add up to enough for the network to count as three-dimensional. They wouldn't if all were about 0.1 Å longer, so calling it three-dimensional says little about how firmly the layers hold.", "The formation energy is relative to hcp Ru, rhombohedral Bi, black As (not its usual form) and O₂ molecules.", "No moments survive from a start with parallel spins."]}, "run_times": {"relaxation_and_ground_state": ["The learned potential PET-MAD, first guess at the structure, which DFT may not use (8 atoms): 11 s on 4 vCPUs (AMD EPYC).", "r²SCAN single point, 3 runs (8 atoms): from 6 s (216 k-points, light settings) to 10 s (216 k-points, spin-polarised, light settings) on 4 vCPUs (AMD EPYC), summing to 26 s.", "r²SCAN relaxation (8 atoms, 294 k-points, 7 steps): 22 s on 4 vCPUs (AMD EPYC).", "r²SCAN relaxation (8 atoms, 576 k-points, 6 steps): 7 s on 16 vCPUs (AMD EPYC).", "r²SCAN single point with band energies (8 atoms, 294 k-points, bands at 160 k-points): 15 s on 4 vCPUs (AMD EPYC).", "r²SCAN single point with density of states (8 atoms, 128 k-points, 1,024-point k-mesh for the density of states): 15 s on 4 vCPUs (AMD EPYC).", "r²SCAN+SOC single point with density of states (8 atoms, 128 k-points, 1,024-point k-mesh for the density of states): 14 s on 16 vCPUs (AMD EPYC).", "Together these used 12 vCPU-minutes."]}}